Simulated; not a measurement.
{"formula": "Fe2Ga3", "space_group": "P-3m1", "property": "relaxed structure and formation energy", "method": {"name": "r²SCAN", "program": "dft", "known_error": "On magnetic metals in our tests, it missed measured formation enthalpies by 0.08 eV per atom and volumes by 2% on average. Its competing phases and elements may have used one too. Put on one zero, their energies agreed within 0.13 meV per atom in nine of ten, but about one magnetic run in fifty ended in another state."}, "notes": ["A learned potential took the relaxation's first steps, and DFT finished it. No distortion of lower symmetry was looked for, except any that an order of spins or orbitals brings, so the crystal may be unstable against one.", "The hull is built from a list of measured and predicted phases of these elements, in the same method. Most of those were relaxed by a learned potential and then loosely by DFT, which in a few left the potential's cell as it was.", "In our tests the cohesive energies of 22 transition metals missed by 0.4 eV per atom on average, and a compound carries its elements' errors in proportion.", "The states at the Fermi level are averaged over about 0.1 eV.", "A label such as Ga1 counts that element's sites, in the structure's order.", "The formation energy is relative to ferromagnetic bcc Fe and α-Ga.", "Our list of phases has no other structure of this formula, so none was compared.", "r²SCAN puts the magnetic metals Cr, Fe and Co too low in energy beside many of their compounds, so one that has been made can seem unstable, most of all where that element is among its competing phases. In our tests, the formation energies of CoSb, Co₂P, Zr₂Co, HfCo₂, FeGe, FeSi and Cr₃Si lay about 0.1 to 0.2 eV per atom above measured ones, but those of Pt's alloys with Cr or Fe (CrPt₃, FePt, FePt₃ and Fe₃Pt) lay about as far below.", "r²SCAN can give a metal moments that are too large, or that the real one lacks, and can choose the wrong order."], "caution": "Some of these results are doubtful; see the notes after them.", "structure": {"cell": {"a": 4.147, "c": 4.938}, "sites": [["Fe", "2d", "1/3", "2/3", 0.1043], ["Ga", "1a", 0, 0, 0], ["Ga", "2d", "1/3", "2/3", 0.6142]], "relaxed_in": "r²SCAN", "before_relaxation": {"source": "a calculated one from the Alexandria database", "space_group": "P-3m1", "cell": {"a": 4.164, "c": 4.946}, "sites": [["Fe", "2d", "1/3", "2/3", 0.1065], ["Ga", "1a", 0, 0, 0], ["Ga", "2d", "1/3", "2/3", 0.617]]}}, "values": {"formation_energy_eV_per_atom": -0.102, "energy_above_hull_meV_per_atom": 9, "cohesive_energy_eV_per_atom": 3.67, "band_gap_eV": 0.0, "states_at_fermi_level_per_eV_per_atom": 0.3, "unenhanced_sommerfeld_coefficient_mJ_per_K2_per_mol_of_atoms": 0.72, "density_g_per_cm3": 7.24, "volume_Å3_per_atom": 14.71, "magnetic_order": "antiferromagnetic", "kind_of_order_is_decided_in_this_method": false, "net_moment_μB_per_formula_unit": 0.0, "dimensions_of_bonding": 3, "is_polar": false, "nearest_neighbours_Å": {"Fe–Ga": 2.42}, "neighbours": {"Fe": "8 Ga at 2.42 to 2.77 Å and 3 Fe at 2.61 Å", "Ga1": "6 Fe at 2.45 Å and 6 Ga at 3.06 Å", "Ga2": "5 Fe (1 at 2.42, 1 at 2.52 and 3 at 2.77 Å) and 6 Ga (3 at 2.65 and 3 at 3.06 Å)"}, "lowest_mixture_of_other_formulas": [{"formula": "Fe3Ga4", "space_group": "C2/m", "share_of_atoms": 0.84, "formation_energy_eV_per_atom": -0.113, "structure_is_from": "the Materials Project"}, {"formula": "FeGa3", "space_group": "P4_2/mnm", "share_of_atoms": 0.16, "formation_energy_eV_per_atom": -0.103, "structure_is_from": "the Materials Project"}], "energy_above_that_mixture_meV_per_atom": 9}, "notes_on_the_results": {"notes": ["The relaxed crystal is itself among the listed phases, one built by analogy with a form of Ni₂Ga₃.", "The magnetic order is undecided, since the lowest states are too close to rank with confidence."]}, "run_times": {"relaxation_and_ground_state": ["The learned potential PET-OMat, first guess at the structure, which DFT may not use (5 atoms): 7 s on 4 vCPUs (Intel Xeon).", "r²SCAN single point, 10 runs: from 5 s (5 atoms, 144 k-points, spin-polarised) to 44 s (20 atoms, 288 k-points, spin-polarised, light settings) on 4 vCPUs, summing to 2.3 min.", "r²SCAN single point, 4 runs (10 atoms, spin-polarised, light settings): from 9 s (432 k-points) to 14 s (400 k-points) on 16 vCPUs, summing to 48 s.", "r²SCAN relaxation, 2 runs (spin-polarised): 10 s (5 atoms, 486 k-points, 6 steps) and 14 s (10 atoms, 243 k-points, 5 steps) on 4 vCPUs.", "r²SCAN relaxation, 2 runs (10 atoms, spin-polarised): 14 s (252 k-points, 6 steps) and 16 s (270 k-points, 8 steps) on 16 vCPUs (Intel Xeon).", "r²SCAN single point (5 atoms, 800 k-points, spin-polarised, light settings): 7.3 min on 4 vCPUs (AMD EPYC 7R43).", "r²SCAN single point with band energies (10 atoms, 576 k-points, bands at 192 k-points, spin-polarised): 20 s on 16 vCPUs (AMD EPYC).", "Together these used 67 vCPU-minutes."]}}